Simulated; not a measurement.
{"formula": "Sr2ZnTeS5", "space_group": "Cmc2_1", "property": "infrared spectrum", "method": {"name": "r²SCAN, from the harmonic vibrations at Γ and the Born charges", "program": "dft", "known_error": "In our tests of r²SCAN on 200 measured infrared and Raman lines of 41 crystals, half of the frequencies were within 1.6% and nine in ten within 7%, soft ones worst, but no intensity was compared with a measurement."}, "notes": ["By symmetry, the optical modes are 9A2, seen in Raman spectra alone; and 17A1 + 8B1 + 17B2, seen in both Raman and infrared spectra.", "Only a few kinds of bond are examined in naming a mode's motion, so it may also stretch others.", "The lines are at their harmonic, transverse frequencies, and a negative one is imaginary. Stability away from Γ wasn't calculated. Intensities are areas, averaged over directions and for a mole of the formula as it's written. A relative one has the largest as 100, and is null where symmetry forbids the line. Brackets give the direction of the field that is absorbed. Only the main shares of the kinetic energy are given.", "The values leave out spin–orbit coupling."], "caution": "Some of these results are doubtful; see the notes after them.", "values": {"infrared_active_lines": 42, "strongest_line_cm-1": null, "as_calculated_for_the_unstable_structure": {"strongest_line_cm-1": null, "its_intensity_km_per_mol": null, "total_intensity_km_per_mol": 5873, "highest_polar_longitudinal_frequency_cm-1": 341, "lines": [{"frequency_cm-1": -137, "symmetry": "B1 (∥ a)", "relative_intensity": 100, "raman_active": true, "kinetic_energy": "S 65%, Te 34%"}, {"frequency_cm-1": -60, "symmetry": "A2", "relative_intensity": null, "raman_active": true, "kinetic_energy": "Te 88%"}, {"frequency_cm-1": 38, "symmetry": "A1 (∥ c)", "relative_intensity": 2, "raman_active": true, "kinetic_energy": "Sr 29%, Te 28%, S 26%"}, {"frequency_cm-1": 56, "symmetry": "A1 (∥ c)", "relative_intensity": 0, "raman_active": true, "kinetic_energy": "Sr 33%, Zn 24%, Te 22%"}, {"frequency_cm-1": 59, "symmetry": "B2 (∥ b)", "relative_intensity": 0, "raman_active": true, "kinetic_energy": "Sr 89%"}, {"frequency_cm-1": 63, "symmetry": "A2", "relative_intensity": null, "raman_active": true, "kinetic_energy": "Sr 75%, S 22%"}, {"frequency_cm-1": 67, "symmetry": "A1 (∥ c)", "relative_intensity": 0, "raman_active": true, "kinetic_energy": "Sr 64%, Zn 20%, S 16%"}, {"frequency_cm-1": 70, "symmetry": "B1 (∥ a)", "relative_intensity": 0, "raman_active": true, "kinetic_energy": "Sr 48%, Te 25%, S 22%"}, {"frequency_cm-1": 76, "symmetry": "B2 (∥ b)", "relative_intensity": 0, "raman_active": true, "kinetic_energy": "Te 56%, S 22%"}, {"frequency_cm-1": 77, "symmetry": "A2", "relative_intensity": null, "raman_active": true, "kinetic_energy": "Zn 68%, S 29%"}, {"frequency_cm-1": 83, "symmetry": "A1 (∥ c)", "relative_intensity": 6, "raman_active": true, "kinetic_energy": "Sr 39%, S 32%, Zn 17%"}, {"frequency_cm-1": 83, "symmetry": "B1 (∥ a)", "relative_intensity": 0, "raman_active": true, "kinetic_energy": "Zn 57%, S 27%"}, {"frequency_cm-1": 85, "symmetry": "B2 (∥ b)", "relative_intensity": 2, "raman_active": true, "kinetic_energy": "Zn 60%, S 28%"}, {"frequency_cm-1": 92, "symmetry": "A2", "relative_intensity": null, "raman_active": true, "kinetic_energy": "Sr 89%"}, {"frequency_cm-1": 92, "symmetry": "B2 (∥ b)", "relative_intensity": 0, "raman_active": true, "kinetic_energy": "Zn 46%, Sr 25%, S 20%"}, {"frequency_cm-1": 100, "symmetry": "A1 (∥ c)", "relative_intensity": 0, "raman_active": true, "kinetic_energy": "S 32%, Sr 28%, Te 22%"}, {"frequency_cm-1": 104, "symmetry": "B1 (∥ a)", "relative_intensity": 0, "raman_active": true, "kinetic_energy": "Sr 98%"}, {"frequency_cm-1": 107, "symmetry": "B2 (∥ b)", "relative_intensity": 0, "raman_active": true, "kinetic_energy": "Sr 91%"}, {"frequency_cm-1": 108, "symmetry": "B2 (∥ b)", "relative_intensity": 4, "raman_active": true, "kinetic_energy": "Sr 37%, Te 26%, S 25%"}, {"frequency_cm-1": 111, "symmetry": "A1 (∥ c)", "relative_intensity": 0, "raman_active": true, "kinetic_energy": "Sr 40%, Zn 32%, S 19%"}, {"frequency_cm-1": 113, "symmetry": "A2", "relative_intensity": null, "raman_active": true, "kinetic_energy": "S 78%"}, {"frequency_cm-1": 138, "symmetry": "A1 (∥ c)", "relative_intensity": 1, "raman_active": true, "kinetic_energy": "Sr 67%, S 27%"}, {"frequency_cm-1": 148, "symmetry": "B2 (∥ b)", "relative_intensity": 5, "raman_active": true, "kinetic_energy": "Sr 56%, S 32%"}, {"frequency_cm-1": 158, "symmetry": "B2 (∥ b)", "relative_intensity": 15, "raman_active": true, "kinetic_energy": "S 62%, Te 22%, Sr 15%"}, {"frequency_cm-1": 169, "symmetry": "A1 (∥ c)", "relative_intensity": 3, "raman_active": true, "kinetic_energy": "S 82%"}, {"frequency_cm-1": 172, "symmetry": "B2 (∥ b)", "relative_intensity": 5, "raman_active": true, "kinetic_energy": "S 82%"}, {"frequency_cm-1": 175, "symmetry": "A1 (∥ c)", "relative_intensity": 0, "raman_active": true, "kinetic_energy": "S 70%, Sr 20%"}, {"frequency_cm-1": 180, "symmetry": "B1 (∥ a)", "relative_intensity": 2, "raman_active": true, "kinetic_energy": "S 95%"}, {"frequency_cm-1": 183, "symmetry": "A2", "relative_intensity": null, "raman_active": true, "kinetic_energy": "S 89%"}, {"frequency_cm-1": 197, "symmetry": "B2 (∥ b)", "relative_intensity": 8, "raman_active": true, "kinetic_energy": "S 84%"}, {"frequency_cm-1": 203, "symmetry": "A1 (∥ c)", "relative_intensity": 0, "raman_active": true, "kinetic_energy": "S 61%, Te 22%, Sr 15%"}, {"frequency_cm-1": 210, "symmetry": "A1 (∥ c)", "relative_intensity": 0, "raman_active": true, "kinetic_energy": "S 81%"}, {"frequency_cm-1": 215, "symmetry": "B2 (∥ b)", "relative_intensity": 1, "raman_active": true, "kinetic_energy": "S 93%"}, {"frequency_cm-1": 216, "symmetry": "A2", "relative_intensity": null, "raman_active": true, "kinetic_energy": "S 91%"}, {"frequency_cm-1": 217, "symmetry": "B1 (∥ a)", "relative_intensity": 13, "raman_active": true, "kinetic_energy": "S 82%, Sr 16%"}, {"frequency_cm-1": 222, "symmetry": "A1 (∥ c)", "relative_intensity": 12, "raman_active": true, "kinetic_energy": "S 69%, Te 28%"}, {"frequency_cm-1": 223, "symmetry": "A2", "relative_intensity": null, "raman_active": true, "kinetic_energy": "S 94%"}, {"frequency_cm-1": 229, "symmetry": "B2 (∥ b)", "relative_intensity": 11, "raman_active": true, "kinetic_energy": "S 92%"}, {"frequency_cm-1": 231, "symmetry": "B1 (∥ a)", "relative_intensity": 0, "raman_active": true, "kinetic_energy": "S 100%"}, {"frequency_cm-1": 249, "symmetry": "A1 (∥ c)", "relative_intensity": 0, "raman_active": true, "kinetic_energy": "S 97%"}, {"frequency_cm-1": 251, "symmetry": "B2 (∥ b)", "relative_intensity": 3, "raman_active": true, "kinetic_energy": "S 85%"}, {"frequency_cm-1": 256, "symmetry": "A1 (∥ c)", "relative_intensity": 1, "raman_active": true, "kinetic_energy": "S 84%"}, {"frequency_cm-1": 261, "symmetry": "A1 (∥ c)", "relative_intensity": 5, "raman_active": true, "kinetic_energy": "S 84%"}, {"frequency_cm-1": 263, "symmetry": "B2 (∥ b)", "relative_intensity": 1, "raman_active": true, "kinetic_energy": "S 93%"}, {"frequency_cm-1": 279, "symmetry": "B2 (∥ b)", "relative_intensity": 1, "raman_active": true, "kinetic_energy": "S 75%, Te 21%"}, {"frequency_cm-1": 280, "symmetry": "A2", "relative_intensity": null, "raman_active": true, "kinetic_energy": "S 77%, Zn 23%", "motion": "stretches Zn–S"}, {"frequency_cm-1": 280, "symmetry": "B1 (∥ a)", "relative_intensity": 5, "raman_active": true, "kinetic_energy": "S 77%, Zn 23%", "motion": "stretches Zn–S"}, {"frequency_cm-1": 296, "symmetry": "A1 (∥ c)", "relative_intensity": 0, "raman_active": true, "kinetic_energy": "S 92%"}, {"frequency_cm-1": 301, "symmetry": "B2 (∥ b)", "relative_intensity": 2, "raman_active": true, "kinetic_energy": "S 90%"}, {"frequency_cm-1": 321, "symmetry": "A1 (∥ c)", "relative_intensity": 3, "raman_active": true, "kinetic_energy": "S 77%, Zn 22%", "motion": "stretches Zn–S"}, {"frequency_cm-1": 338, "symmetry": "B2 (∥ b)", "relative_intensity": 0, "raman_active": true, "kinetic_energy": "S 70%, Zn 29%", "motion": "stretches Zn–S"}]}}, "structure": {"cell": {"a": 3.979, "b": 17.471, "c": 12.392}, "sites": [["Sr", "4a", 0, 0.097, 0], ["Sr", "4a", 0, 0.1228, 0.3706], ["Zn", "4a", 0, 0.4418, 0.227], ["Te", "4a", 0, 0.2192, 0.6524], ["S", "4a", 0, 0.056, 0.6275], ["S", "4a", 0, 0.2717, 1.0027], ["S", "4a", 0, 0.3004, 0.2953], ["S", "4a", 0, 0.3601, 0.6782], ["S", "4a", 0, 0.499, 0.3913]], "relaxed_in": "r²SCAN", "starting_structure": "a calculated one from the Alexandria database"}, "ground_state": {"method": "r²SCAN", "program": "dft", "energy_above_hull_meV_per_atom": 52, "magnetic_order": "none"}, "notes_on_the_results": {"notes": ["The mode at 137i cm⁻¹ would give the strongest line if its frequency were real. No line or strength counts as a value, since the structure is unstable.", "The Born charges, as means over directions and each element's atoms, are 2.76 for Sr, 1.91 for Zn, 5.98 for Te and −2.68 for S. A line's dipole needn't follow from the mean Born charges, since their principal values run from 1.12 to 2.43 for Zn, from 2.80 to 10.17 for Te and from −5.81 to −1.18 for S.", "An imaginary frequency means that in r²SCAN the crystal would distort along that vibration. Moving the atoms along the vibration at 137i cm⁻¹ would lower the space group to Cc.", "The remaining notes are on the crystal's structure and ground state.", "Without spin–orbit coupling, a narrow gap in r²SCAN of a compound of Sb, Te, Hg or Tl can be too wide as well as too narrow."]}, "run_times": {"this_property": ["r²SCAN DFPT Γ-point phonons, permittivity and Born charges with their ground state (18 atoms, 81 k-points, 300-point k-mesh for the density and further k-points of its own for the field's response): 7.5 min on 16 vCPUs (Intel Xeon)."]}}